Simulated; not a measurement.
{"formula": "Ba4VN4", "space_group": "P-1", "property": "elastic stiffness", "method": {"name": "r²SCAN, from the stresses under strains of about 1% with the atoms relaxed, at 0 K", "program": "dft", "known_error": "In our tests of r²SCAN on semiconductors and insulators without moments, the bulk modulus was typically 6% from the measured one (167 crystals), and the shear modulus 4%, mostly too high (57). The strained cells have tetrahedra with Blöchl's correction."}, "notes": ["The constants are the independent ones, in Voigt's notation, with x along a and y in the plane of a and b.", "The first three moduli are a polycrystal's, as Hill's means of Reuss's and Voigt's bounds, and they give the sound speeds and the Debye temperature. The hydrostatic bulk modulus is a single crystal's, in the limit of zero pressure. The minimum conductivity is Cahill's estimate of what vibrations alone would carry in the same solid fully disordered, at high temperature, and isn't the crystal's.", "An elastically stable crystal can still have unstable vibrations."], "caution": "Some of these results are doubtful; see the notes after them.", "structure": {"cell": {"a": 6.666, "b": 7.185, "c": 9.863, "alpha": 69.52, "beta": 75.48, "gamma": 69.77}, "sites": [["Ba", "2i", 0.0858, 0.2429, 0.4439], ["Ba", "2i", 0.1733, 0.1803, 0.0277], ["Ba", "2i", 0.3893, 0.6968, 0.8543], ["Ba", "2i", 0.4, 0.3012, 0.6585], ["V", "2i", 0.1768, 0.685, 0.2187], ["N", "2i", 0.0599, 0.0944, 0.7839], ["N", "2i", 0.1336, 0.4949, 0.1542], ["N", "2i", 0.245, 0.5538, 0.4046], ["N", "2i", 0.4143, 0.7601, 0.1027]], "relaxed_in": "r²SCAN", "starting_structure": "a calculated one from the Materials Project"}, "values": {"bulk_modulus_GPa": 37.7, "shear_modulus_GPa": 18.1, "young_modulus_GPa": 46.8, "poisson_ratio": 0.29, "elastically_stable": true, "elastic_constants_GPa": {"C11": 79.1, "C12": 24.8, "C13": 35.8, "C22": 66.0, "C23": 32.6, "C33": 63.0, "C44": 21.3, "C55": 29.3, "C66": 20.0, "C14": -6.4, "C15": 2.5, "C16": -3.9, "C24": -15.4, "C25": -5.0, "C26": -0.8, "C34": -6.7, "C35": -4.2, "C36": -5.7, "C45": -4.5, "C46": -9.7, "C56": -4.6}, "density_g_per_cm3": 5.31, "hydrostatic_bulk_modulus_GPa": 31.6, "bulk_modulus_bounds_GPa": [31.6, 43.8], "shear_modulus_bounds_GPa": [14.4, 21.8], "universal_anisotropy_index": 2.9, "bulk_over_shear_modulus": 2.08, "young_moduli_along_x_y_z_GPa": [57.0, 38.2, 37.1], "linear_compressibilities_along_x_y_z_per_TPa": [6.23, 15.6, 9.89], "longitudinal_sound_speed_km_per_s": 3.41, "transverse_sound_speed_km_per_s": 1.85, "mean_sound_speed_km_per_s": 2.06, "debye_temperature_K": 216, "minimum_lattice_thermal_conductivity_W_per_m_K": 0.49}, "ground_state": {"method": "r²SCAN", "program": "dft", "energy_above_hull_meV_per_atom": 26, "magnetic_order": "none"}, "notes_on_the_results": {"notes": ["The crystal is so anisotropic that its polycrystal's moduli are only a rough guide.", "The remaining notes are on the crystal's structure and ground state.", "In r²SCAN, a gap as narrow as this crystal's is often half the real one, or less."]}, "run_times": {"this_property": ["r²SCAN relaxation in a fixed cell for the elastic constants, 13 runs (18 atoms, 432 k-points): from 63 s (3 steps) to 1.9 min (7 steps) on 16 vCPUs (AMD EPYC), summing to 18 min.", "r²SCAN single point for the elastic constants (18 atoms, 432 k-points): 50 s on 16 vCPUs (AMD EPYC).", "Together these used 5.0 vCPU-hours."]}}